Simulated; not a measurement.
{"formula": "SmPS4", "space_group": "I4_1/acd", "property": "effective masses", "method": {"name": "r²SCAN without spin–orbit coupling or phonons, as the bare bands' conductivity masses, averaged over each edge's carriers at 300 K", "program": "Our DFT code and BoltzTraP2 26.3.1", "known_error": "We have no test with 4f electrons in the core, and in our tests against HSE06 with spin–orbit coupling, r²SCAN's mean masses were 8% off for the electrons of 12 semiconductors and 13% off for the holes of nine, which were mostly too light."}, "notes": ["A carrier's mass is the harmonic mean over directions.", "The distance to the next band is the least at one k-point, among the states within 0.1 eV of the edge.", "Real 4f levels, which are left out, can lie within the gap, and then take the place of a band edge.", "Spin–orbit coupling splits a degenerate valence top, and can make the holes' density-of-states mass lighter.", "Coordinates of k are in the reciprocal axes of the conventional cell.", "The remaining notes are on the crystal's structure and ground state.", "Sm is calculated as trivalent, with its 4f electrons held in the core, so their moment and levels are left out. Its PAW file is pslibrary's, regenerated with an added f projector that was set by agreement with VASP.", "Sm's empty 4f level may really lie below the conduction band, and narrow the gap.", "The gap in r²SCAN is usually too narrow, unless a real 4f level lies inside it."], "caution": "The crystal's structure or ground state is in some doubt; see the notes after the results.", "structure": {"origin_choice": 2, "cell": {"a": 10.862, "c": 19.283}, "sites": [["Sm", "8a", 0, 0.25, 0.375], ["Sm", "8b", 0, 0.25, 0.125], ["P", "16e", 0.0377, 0, 0.25], ["S", "32g", 0.0666, 0.0027, 0.8378], ["S", "32g", 0.0906, 0.1131, 0.0024]], "relaxed_in": "r²SCAN", "starting_structure": "a measured one from the Crystallography Open Database"}, "values": {"electron_mass_mₑ": 2.0, "electron_masses_by_direction_mₑ": {"in the ab plane": 2.2, "along c": 1.6}, "electron_density_of_states_mass_mₑ": 4.2, "effective_density_of_conduction_states_at_300_K_per_cm3": 2.1e+20, "conduction_bottom_at": "near k = (0.27, 0.07, 1)", "distance_to_the_next_conduction_band_eV": 0.0, "hole_mass_mₑ": 1.9, "hole_masses_by_direction_mₑ": {"in the ab plane": 2.5, "along c": 1.3}, "hole_density_of_states_mass_mₑ": 2.8, "effective_density_of_valence_states_at_300_K_per_cm3": 1.2e+20, "valence_top_at": "zone-boundary point k = (0, 0, 1)", "distance_to_the_next_valence_band_eV": 0.0}, "ground_state": {"method": "r²SCAN", "program": "our DFT code", "energy_above_hull_meV_per_atom": 0, "magnetic_order_without_4f_moments": "none"}, "notes_on_the_results": {"notes": ["Two bands meet at the valence top, to within 5 meV.", "The remaining notes are on the crystal's structure and ground state.", "The crystal's relaxation moved far from the starting structure.", "Learned potentials relaxed some other structures of this formula and put them higher, and DFT didn't calculate them, so one may still be lower."]}, "run_times": {"this_property": ["Our DFT code, r²SCAN single point with band energies, 7 runs (48 atoms, 16 k-points): from 11 s (bands at 1 k-point) to 2.5 min (bands at 320 k-points) on 16 vCPUs (AMD EPYC), summing to 9.2 min.", "BoltzTraP2, band interpolation and Boltzmann transport (48 atoms, 15 bands, 346 irreducible k-points): 6 s on 4 vCPUs (AMD EPYC).", "Together these used 2.4 vCPU-hours."]}}